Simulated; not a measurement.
{"formula": "La2Cu2O5", "space_group": "C2/m", "property": "Bader charges", "method": {"name": "r²SCAN+U (U = 3 eV on Cu), with Bader's analysis of the density", "program": "our DFT code", "known_error": "In our tests on over 100 crystals, our DFT code's and VASP's mean charges of an element differed by 0.01 e in the median, and by about 0.3 e at most, in perchlorates, where our DFT code's match a calculation with all the electrons."}, "notes": ["A Bader charge is not an oxidation state: in a salt it's usually smaller, and in an alloy it also counts how the atoms share the space.", "Our own script averages the atoms' charges, and gives any maximum of the density on a bond between two like atoms of a non-metal or metalloid to those atoms.", "The remaining notes are on the crystal's structure and ground state.", "In our tests on ten oxides and oxychlorides of divalent Cu, the gap in r²SCAN with a U missed measured ones by 0.4 eV on average, and was from 1.0 too narrow to 0.4 too wide.", "r²SCAN+U can choose the wrong magnetic order, or give one to a crystal that really has none."], "caution": "The crystal's structure or ground state is in some doubt; see the notes after the results.", "values": {"mean_charges_e": {"La": 2.14, "Cu": 1.04, "O": -1.27}, "mean_basin_volumes_Å3": {"La": 17.8, "Cu": 12.3, "O": 13.3}}, "structure": {"cell": {"a": 13.112, "b": 4.036, "c": 5.128, "beta": 110.8}, "sites": [["La", "4i", 0.3814, 0, 0.6783], ["Cu", "4i", 0.0969, 0, 0.795], ["O", "2a", 0, 0, 0], ["O", "4i", 0.185, 0, 0.5752], ["O", "4i", 0.412, 0, 0.2066]], "relaxed_in": "r²SCAN+U (U = 3 eV on Cu)", "starting_structure": "a calculated one from the Alexandria database"}, "ground_state": {"method": "r²SCAN+U", "program": "our DFT code", "energy_above_hull_meV_per_atom": 33, "magnetic_order": "antiferromagnetic"}, "notes_on_the_results": {"notes": ["The remaining notes are on the crystal's structure and ground state.", "Another structure of this formula, a measured one (COD 2005541) in space group Pbam, lies 15 meV per atom below the crystal."]}, "run_times": {"this_property": ["Our DFT code, r²SCAN+U single point with Bader charges (18 atoms, 160 k-points, spin-polarised): 39 s on 16 vCPUs (AMD EPYC)."]}}